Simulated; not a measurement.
{"formula": "CrSi2", "space_group": "Fddd", "property": "effective masses", "method": {"name": "r²SCAN without spin–orbit coupling or phonons, as the bare bands' conductivity masses, averaged over each edge's carriers at 300 K", "program": "The DFT code and BoltzTraP2 26.3.1", "known_error": "We have no test on the edges of a gap that may lie between d levels, whose masses depend strongly on the functional."}, "notes": ["A carrier's mass is the harmonic mean over directions.", "The distance to the next band is the least at one k-point, among the states within 0.1 eV of the edge.", "Coordinates of k are in the reciprocal axes of the conventional cell.", "The remaining notes are on the crystal's structure and ground state.", "r²SCAN puts the magnetic metals Cr, Fe and Co too low in energy beside many of their compounds, so one that has been made can seem unstable, most of all where that element is among its competing phases.", "In an intermetallic compound, boride, carbide or silicide of a transition metal, the gap in r²SCAN can be too wide as well as too narrow."], "caution": "Some of these results are doubtful; see the notes after them.", "values": {"electron_mass_mₑ": 0.55, "electron_masses_by_direction_mₑ": {"along c": 0.37, "along a": 0.45, "along b": 1.8}, "electron_density_of_states_mass_mₑ": 0.97, "effective_density_of_conduction_states_at_300_K_per_cm3": 2.4e+19, "conduction_bottom_at": "near k = (0.56, 0.01, 0)", "distance_to_the_next_conduction_band_eV": 0.61, "hole_mass_mₑ": 1.2, "hole_masses_by_direction_mₑ": {"along c": 0.61, "along b": 1.8, "along a": 3.9}, "hole_density_of_states_mass_mₑ": 1.6, "effective_density_of_valence_states_at_300_K_per_cm3": 5.3e+19, "valence_top_at": "Γ", "distance_to_the_next_valence_band_eV": 1.95}, "measured": ["Measured on CrSi2 (C40, P6222): electron mass 20.2 m_e (density-of-states).", "Measured on CrSi2 (C40, P6222): electron mass 7 m_e (density-of-states, approximate).", "Measured on CrSi2 (C40, P6222): electron mass 12 m_e (density-of-states).", "Measured on CrSi2 (C40, P6222): hole mass 3.2 m_e (density-of-states).", "Measured on CrSi2 (C40, P6222): hole mass 5 m_e (along c).", "Measured on CrSi2 (C40, P6222): hole mass 3 m_e (in the basal plane).", "Measured on CrSi2 (C40, P6222): hole mass 5 m_e (density-of-states, approximate)."], "structure": {"origin_choice": 2, "cell": {"a": 4.349, "b": 7.585, "c": 8.412}, "sites": [["Cr", "8a", 0.125, 0.125, 0.125], ["Si", "16f", 0.125, 0.4575, 0.125]], "relaxed_in": "r²SCAN", "starting_structure": "a calculated one from the Alexandria database"}, "ground_state": {"method": "r²SCAN", "program": "dft", "energy_above_hull_meV_per_atom": 63, "magnetic_order": "none"}, "notes_on_the_results": {"notes": ["HSE06 puts the valence top near k = (0.49, 0.67, 0.05), so the holes' masses may differ from these.", "The gap of these bands, 0.12 eV, is well under HSE06's with spin–orbit coupling, 0.71, but HSE06 can overstate the gaps of such compounds, so either may be the nearer.", "The remaining notes are on the crystal's structure and ground state.", "The crystal lies 63 meV per atom above another structure of this formula, one from the Materials Project in space group I4/mmm.", "Another structure of this formula, a measured one (COD 1532201) in space group P6_422, lies 42 meV per atom below the crystal."]}, "run_times": {"this_property": ["r²SCAN single point with band energies, 6 runs (6 atoms, 7×7×7 k-mesh): from 5 s (bands at 1 k-point) to 11 s (bands at 293 k-points) on 4 vCPUs (AMD EPYC), summing to 50 s.", "BoltzTraP2, band interpolation and Boltzmann transport (6 atoms, 3 bands, 642 irreducible k-points): 8 s on 4 vCPUs (AMD EPYC).", "Together these used 3.9 vCPU-minutes."]}}